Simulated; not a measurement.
{"formula": "GeTe", "space_group": "R3m", "property": "point defect", "of": {"defect": "Na on Ge's site"}, "method": {"name": "HSE06 supercell at one k-point, with the atoms relaxed from where r²SCAN+rVV10 left them after a search in PBEsol, and corrected for its size, with r²SCAN+rVV10's changes of energy in a larger supercell of 100 atoms", "program": "VASP 6.6.1, with our DFT code for the band gap and the permittivities, and pydefect 0.10.1 for the correction", "known_error": "Only two deep acceptors' levels were checked, which were 0.06 and 0.13 eV deeper than measured; those tests had no larger supercell and no relaxation in the hybrid. This method failed a later check on impurities in Ge, which was that check's only host with a gap under 1 eV. It missed 9 of 19 measured levels, and we allowed at most a fifth. With each missed one put at a band edge, it was off by 31% of the gap on average, and a guess of mid-gap by 24%. That leaves out 11 more, which it hadn't settled or hadn't been run for."}, "notes": ["Charges from +1 to −1 were calculated, in a supercell of 50 atoms whose images lie 10.8 Å apart. There, at one mean-value k-point, away from Γ, VASP relaxed 17 defect structures with PBEsol, and then, with r²SCAN+rVV10, the best at each charge that the defect held. A relaxation stops, often at its first step in the second functional, once it is predicted to gain under 4 meV more in the first or 8 meV in the second, and that gain is counted. One that runs out of steps may have up to 50 meV left. The size correction (after Kumagai and Oba) uses a static permittivity of 39 to 104 by axis.", "Only the nearest neighbours are listed, so longer bonds may be left out.", "A shallow level's depth isn't the hybrid's own, since the model takes its mass and permittivity from the study in r²SCAN.", "The remaining notes are on the crystal's structure and ground state.", "A real form can lie above another if it is made at high pressure or temperature. DFT can also misrank two forms, as r²SCAN puts rutile above anatase, and hcp Co above bcc.", "Without spin–orbit coupling, a narrow gap in r²SCAN+rVV10 of a compound of Sb, Te, Hg or Tl can be too wide as well as too narrow."], "caution": "Some of these results are doubtful; see the notes after them.", "structure": {"cell": {"a": 4.172, "c": 10.81}, "sites": [["Ge", "3a", 0, 0, 0], ["Te", "3a", 0, 0, 0.4677]], "relaxed_in": "r²SCAN+rVV10", "starting_structure": "a calculated one from the Materials Project"}, "values": {"host_band_gap_eV": 0.73, "stable_charges": [0, -1], "transition_levels": [{"charges": "0/-1", "above_valence_band_eV": 0.0, "below_conduction_band_eV": 0.73, "kind": "shallow acceptor"}]}, "ground_state": {"method": "r²SCAN+rVV10", "program": "our DFT code", "energy_above_hull_meV_per_atom": 24, "magnetic_order": "none"}, "notes_on_the_results": {"notes": ["VASP then relaxed the perfect cell and two of the defect's structures in HSE06, on the same lattice but without dispersion forces. The perfect cell's atoms moved by up to 0.01 Å, which gained 0.02 eV, and the defect's structures were given the same moves beforehand. The valence-band top is the perfect cell's highest level, moved by r²SCAN's step from its k-point to the true top, and the gap of 0.7 eV is HSE06's by our DFT code. These values leave out spin–orbit coupling, which narrows the ground state's gap by 0.08 eV.", "With r²SCAN+rVV10, VASP also relaxed the states that are stable or nearly so in a larger supercell, of 100 atoms whose images lie 14.0 Å apart, and corrected them likewise. That changed their energies by −0.08 eV at −1. HSE06 wasn't run in that cell, and its energies at those charges are given the same changes.", "As the Fermi level rises through the gap, the defect's charge goes from 0 to −1. (0/−1) is shallow: no deeper state of its hole was found, and a hydrogen-like model with a calculated band mass of 0.18 free-electron masses binds it by under 0.01 eV. No positive state was found to be stable in the gap.", "Counting from the valence-band top, the study from r²SCAN+rVV10's energies, in the same gap, has (0/−1) shallow, under 0.01 eV from the valence-band top by a hydrogen-like model.", "At a charge of −1, it has 6 Te at 3.06 to 3.18 Å, where Ge had 6 Te at 2.80 to 3.24 Å.", "In HSE06 some of the charge is in a band at a charge of 0, so that state is left out.", "The defect's own relaxation in HSE06 gained 0.01 eV at −1.", "These further numbers aren't settled. A state at a charge of 0 isn't counted, since some of the charge is in a band. If it is counted, then by HSE06's own states, at 0 and −1, (0/−1) lies 0.31 eV inside the valence band. The energy of so spread a hole depends on the cell. At its one k-point, the perfect crystal's highest filled level lies 0.41 eV below the valence-band top, and the hole gains up to 0.10 eV by exchange with itself.", "The functionals r²SCAN+rVV10, HSE06 and DD-RSH-CAM agree that this defect can turn negative (an acceptor level), and that it is stable at a charge of 0 and −1. A level counts here however deep it is, and needn't dope the crystal. The one level that can be compared is (0/−1): r²SCAN+rVV10, HSE06 and DD-RSH-CAM make it shallow by the same hydrogen-like model, and differ by under 1% of the gap. These results aren't independent: each hybrid starts from r²SCAN+rVV10's structures and spins and tries no other charge, and r²SCAN+rVV10 takes HSE06's band edges.", "Across a series of dopants on Ge's site in this crystal, r²SCAN+rVV10 and HSE06 agree on the trend of the levels that both give as values. Among 13 dopants, 33 pairs of those levels have the same charges and lie at least 5% of the gap apart in some functional, and both put 33 of these pairs in the same order. That leaves out any level that one of them doesn't settle, on which they may agree less. On whether a dopant can turn positive, negative, both or neither anywhere in the gap, they agree for 17 of the 21 whose stable charges both give. DD-RSH-CAM has too few of those levels to be compared.", "The remaining notes are on the crystal's structure and ground state.", "The crystal lies 24 meV per atom above another structure of this formula, one from Alexandria in space group R-3m, whose strongest bonds, judged by their lengths, form layers."]}, "run_times": {"this_property": ["Our DFT code, r²SCAN single point, 2 runs (2 atoms): 4 s (9×9×9 k-mesh) and 7 s (196 k-points) on 4 vCPUs (Intel Xeon).", "Our DFT code, r²SCAN single point with band energies, 4 runs (2 atoms): from 4 s (432 k-points, bands at 45 k-points) to 12 s (432 k-points, bands at 249 k-points) on 4 vCPUs, summing to 24 s.", "Our DFT code, HSE06 single point with band energies (2 atoms, 7×7×7 k-mesh, bands at 8 k-points): 24 s on 16 vCPUs (AMD EPYC).", "Our DFT code, r²SCAN DFPT Γ-point phonons, permittivity and Born charges with their ground state (2 atoms, 9×9×9 k-mesh, 18×18×18 k-mesh for the density and further k-points of its own for the field's response): 2.0 min on 4 vCPUs (AMD EPYC).", "pydefect, finite-size charge corrections, 18 runs: 2 s each on 4 vCPUs (Intel Xeon), summing to 36 s.", "Its runs, timed or not, include those on the perfect crystal, and the semilocal search for the defect's structures."]}}